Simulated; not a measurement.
{"formula": "BaAl2GeO6", "space_group": "C2/c", "property": "lattice thermal conductivity", "of": {"temperature_K": 300}, "method": {"name": "harmonic phonons by finite displacements in r²SCAN", "program": "Our DFT code for the forces and phonopy 4.13 for the interpolation, with our own scripts for the force constants and sums", "known_error": "In our tests of r²SCAN, 11 of 136 crystals with a measured structure had an imaginary mode, and in 7 crystals whose lowest mode was at 20i to 73i cm⁻¹, VASP's lay within 9 cm⁻¹ of it."}, "notes": ["Wavevectors q are in the reciprocal axes of the conventional cell. After ≡ comes the shortest equivalent one.", "The remaining notes are on the crystal's structure and ground state.", "The gap in r²SCAN is typically 20 to 30% too narrow, by our tests."], "structure": {"cell": {"a": 8.97, "b": 11.464, "c": 5.766, "beta": 108.39}, "sites": [["Ba", "4e", 0, 0.1568, 0.25], ["Al", "8f", 0.2409, 0.4242, 0.1517], ["Ge", "4e", 0, 0.7031, 0.25], ["O", "8f", 0.0478, 0.3709, 0.026], ["O", "8f", 0.1532, 0.2056, 0.7321], ["O", "8f", 0.2019, 0.0135, 0.0861]], "relaxed_in": "r²SCAN", "starting_structure": "a calculated one from the Alexandria database"}, "values": {"conductivity_W_per_m_K": null}, "ground_state": {"method": "r²SCAN", "program": "our DFT code", "energy_above_hull_meV_per_atom": 54, "magnetic_order": "none"}, "notes_on_the_results": {"notes": ["No conductivity was calculated, since the Boltzmann equation needs every phonon to be real.", "There are imaginary modes at 1 of the 6 wavevectors that were calculated. The lowest calculated mode is 45i cm⁻¹ at the zone-boundary point q = (1, 0, 0) ≡ (0, 1, 0). It has 45% of its kinetic energy on O, 25% on Ge and 25% on Ba, and moves the atoms mostly along a. O moves furthest. So the crystal would distort at 0 K, unless zero-point motion prevents it. Heat can make such a structure stable, which harmonic phonons can't show."]}, "run_times": {"this_property": ["Our DFT code, r²SCAN single point, 35 runs (20 atoms, 40 k-points): 20 to 28 s each on 4 vCPUs (AMD EPYC), summing to 14 min.", "Our DFT code, r²SCAN single point, 107 runs (40 atoms, 20 k-points): 10 to 20 s each on 16 vCPUs (AMD EPYC), summing to 26 min.", "Our DFT code, r²SCAN DFPT permittivity and Born charges with their ground state (20 atoms, 36 k-points, further k-points of its own for the field's response): 18 s on 16 vCPUs (AMD EPYC).", "phonopy, phonon spectrum and thermal properties from given force constants (20 atoms): 18 s on 4 vCPUs (Intel Xeon).", "phonopy, phonon density of states from given force constants (20 atoms): 5 s on 4 vCPUs (Intel Xeon).", "Together these used 7.9 vCPU-hours."]}}